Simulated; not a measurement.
{"formula": "Na2AgPdCl6", "space_group": "P1", "property": "electric field gradients and quadrupole couplings", "method": {"name": "r²SCAN", "program": "dft", "known_error": "In our tests on 74 crystals, none a known magnet or with a U, 83 quadrupole couplings lay typically 10% from the measured ones, but small ones can be far off, and in four salts with nearly degenerate d orbitals Fe's Mössbauer splittings were mostly 1.6 to 3 times too large."}, "notes": ["The gradients are for atoms at rest. Vzz is the tensor's principal value of largest size. A coupling is the size of eQVzz/h, for the isotope's tabulated quadrupole moment Q (Stone, IAEA, INDC(NDS)-0833, 2021). A site's number counts its element's sites in the structure's order.", "The gradients are those of the magnetic state, whose order, uneven filling of the orbitals or slight distortion can give a site a gradient or an asymmetry that the structure's symmetry forbids. Where it makes a site's atoms differ, the largest is given. An NQR line leaves out the hyperfine field of that order, which would split it.", "The remaining notes are on the crystal's structure and ground state.", "r²SCAN can choose the wrong magnetic order, or give one to a crystal that really has none."], "caution": "The crystal's structure or ground state is in some doubt; see the notes after the results.", "structure": {"cell": {"a": 6.661, "b": 6.731, "c": 6.975, "alpha": 63.19, "beta": 62.17, "gamma": 61.59}, "sites": [["Na", "1a", 0, 0, 0], ["Na", "1a", 0.4832, 0.4883, 0.5214], ["Ag", "1a", 0.1969, 0.1928, 0.4019], ["Pd", "1a", 0.69, 0.6888, 0.9157], ["Cl", "1a", 0.0315, 0.8111, 0.6888], ["Cl", "1a", 0.3438, 0.5749, 0.149], ["Cl", "1a", 0.4345, 0.0532, 0.666], ["Cl", "1a", 0.5751, 0.9093, 0.1578], ["Cl", "1a", 0.8122, 0.4512, 0.6874], ["Cl", "1a", 0.9209, 0.3253, 0.1817]], "relaxed_in": "r²SCAN", "starting_structure": "a calculated one from the Alexandria database"}, "values": {"sites": {"Na1": {"Vzz_1e21_V_per_m2": 0.45, "asymmetry": 0.42, "isotope": "23Na", "quadrupole_coupling_size_MHz": 1.14, "highest_NQR_line_MHz": 0.587}, "Na2": {"Vzz_1e21_V_per_m2": 0.27, "asymmetry": 0.14, "isotope": "23Na", "quadrupole_coupling_size_MHz": 0.676, "highest_NQR_line_MHz": 0.339}, "Ag": {"Vzz_1e21_V_per_m2": -4.92, "asymmetry": 0.21}, "Pd": {"Vzz_1e21_V_per_m2": null}, "Cl1": {"Vzz_1e21_V_per_m2": 21.7, "asymmetry": 0.16, "Vzz_axis": "towards a neighbouring Pd", "isotope": "35Cl", "quadrupole_coupling_size_MHz": 42.9, "highest_NQR_line_MHz": 21.5}, "Cl2": {"Vzz_1e21_V_per_m2": 21.5, "asymmetry": 0.19, "Vzz_axis": "towards a neighbouring Pd", "isotope": "35Cl", "quadrupole_coupling_size_MHz": 42.6, "highest_NQR_line_MHz": 21.4}, "Cl3": {"Vzz_1e21_V_per_m2": 15.3, "asymmetry": 0.26, "Vzz_axis": "at 20° to its shortest bond (to Ag)", "isotope": "35Cl", "quadrupole_coupling_size_MHz": 30.3, "highest_NQR_line_MHz": 15.3}, "Cl4": {"Vzz_1e21_V_per_m2": 21.6, "asymmetry": 0.14, "Vzz_axis": "towards a neighbouring Pd", "isotope": "35Cl", "quadrupole_coupling_size_MHz": 42.6, "highest_NQR_line_MHz": 21.4}, "Cl5": {"Vzz_1e21_V_per_m2": 21.6, "asymmetry": 0.15, "Vzz_axis": "towards a neighbouring Pd", "isotope": "35Cl", "quadrupole_coupling_size_MHz": 42.7, "highest_NQR_line_MHz": 21.4}, "Cl6": {"Vzz_1e21_V_per_m2": 15.5, "asymmetry": 0.24, "Vzz_axis": "at 22° to its shortest bond (to Ag)", "isotope": "35Cl", "quadrupole_coupling_size_MHz": 30.6, "highest_NQR_line_MHz": 15.5}}}, "ground_state": {"method": "r²SCAN", "program": "dft", "energy_above_hull_meV_per_atom": 18, "magnetic_order": "antiferromagnetic"}, "notes_on_the_results": {"notes": ["In 10²¹ V/m², Vzz comes out as −8.24 (asymmetry 0.07) at Pd. That isn't given as a value, since it's what is left of large parts that cancel, on which our codes have disagreed.", "By Löwdin's projections, Cl1's p orbital along the axis of Vzz holds 1.61 electrons, and the two across it 1.95 each on average; Cl4's p orbital along the axis of Vzz holds 1.61 electrons, and the two across it 1.95 each on average; Cl5's p orbital along the axis of Vzz holds 1.61 electrons, and the two across it 1.95 each on average. These counts move charge from anions to cations, so they compare only between sites with like neighbours, and to about 0.03 electron. In our tests such counts followed large changes of a gradient, but not always those of about 10%.", "The remaining notes are on the crystal's structure and ground state.", "Against the structure on which the magnetic orders were first compared, the lowest one's relaxation shifts atoms by up to 0.04 Å.", "Without a U, the gap in r²SCAN of a compound with moments on an open d shell can be several times too narrow."]}, "run_times": {"this_property": ["r²SCAN single point with electric field gradients (20 atoms, 192 k-points, spin-polarised): 2.5 min on 16 vCPUs (Intel Xeon).", "r²SCAN single point (20 atoms, 192 k-points, spin-polarised): 3.1 min on 16 vCPUs (Intel Xeon).", "Together these used 91 vCPU-minutes."]}}